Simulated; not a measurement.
{"step": "SiClI* → SiCl* + I*", "face": "ZrSi₂(021)", "about": "Part of a network of reactions for the thermal atomic layer deposition of ZrSi2 on itself. The slab was cut from the crystal at rev-vdW-DF2's lattice (a = 3.698, b = 14.789, c = 3.674 Å), and is 8.9 Å thick, with its lowest 56% of atoms held and Si outermost. In rev-vdW-DF2 it had the lowest surface energy, by only 2.8%, of 36 endings of 9 low-index faces that aren't polar, each in its smallest cell, at chemical potentials midway between those of the film's equilibria with its two neighbouring solids. In rev-vdW-DF2's tests of this slab with Cl, CO and an adatom, a finer k-mesh than the energies' moved an energy of adsorption by up to 0.02 eV (1.3%), a wider cell (where the site was the same) by 0.03 eV (2.3%), and more held layers by 0.10 eV (7.1%), where the percentages are of those energies' mean size. By rev-vdW-DF2's static energies this ending would take up more Si even at the film's Si-poor limit, so a lone fragment here binds to a face that would probably be partly covered.", "method": "Plane-wave PAW DFT in our DFT code. rev-vdW-DF2 made the structures and vibrations, from starts that learned potentials proposed, and r²SCAN+rVV10, optB88-vdW and RPBE are single points on those structures. optB88-vdW is close kin to rev-vdW-DF2, so their agreement shows little, and RPBE has no dispersion, so it binds large fragments too weakly. A star marks what is adsorbed. Each fragment is alone in its cell on a clean face, where a film that grows is crowded and rough. Energies are electronic, with no zero-point energy unless they say so. The slab is Zr18Si36, with its lowest 30 atoms held, in a cell of 0.92 nm² by 25 Å, with a dipole correction. Its k-mesh is 2×2 shifted for structures and 3×3 for energies, which are extrapolated from a Gaussian smearing of 0.2 eV. Each energy had a search for lower electronic states. rev-vdW-DF2's also tested for a magnet, and the other methods have spin only where it found one. Wavenumbers are with the slab held still, so by the reduced mass the stretch of a bond to one of its atoms is too low, by up to about half where that atom is much the lighter. Reactants and products are each at their lowest found, and apart, from runs that aren't among those timed here. Atoms count as bonded within 1.22 times the sum of their covalent radii plus 0.1 Å, and hollows of different stacking aren't told apart.", "search": "The learned potential PET-MAD began 18 scans and 40 guesses with the bonds half made, and refined the lowest, which it also tried at 24 other places. Another learned potential climbed from 32 copies of the lowest tops. DFT tried 4 of the lowest paths, and a lower one may exist. Moves between sites and conformers are taken to be faster than the step. One calculator jumped between all these structures, which is the likely cause of any warning on its trajectory's energy.", "known_errors": ["Against 15 barriers of small molecules on Ru, Rh, Ir and NiAl, derived from measurements (three are those of functionals that match molecular beams, one of them RPBE), the mean absolute error was 0.41 eV (46% of the mean size) in rev-vdW-DF2, 0.50 (55%) in r²SCAN+rVV10, 0.35 (39%) in optB88-vdW and 0.16 (18%) in RPBE. On average rev-vdW-DF2 put the 7 from the gas 0.56 eV (77%) too low, the 5 splittings on the surface 0.29 eV (31%) too low and the 3 recombinations 0.28 eV (22%) too high. In rev-vdW-DF2, 29 differences between them of over 0.2 eV (0.87 on average) were 58% off, and 86% had the right sign. So rev-vdW-DF2 missed our pass mark (0.2 eV and 25%, with differences under 50% off and 85% right in sign). RPBE met it. Trends between faces are barely tested. No measured case had a halogen, a precursor or a large ligand, or was on Mo or a silicide.", "A random 162 steps were searched again on PET-MAD alone, about three times as hard and from another seed. In rev-vdW-DF2 its top was over 0.1 eV lower (about 14% of a typical barrier) in 24, and that much higher in 11. Only 10 of the lower ones were converged saddles that lead to the products, and those were at most 0.5 eV lower.", "As a test of the program alone, VASP made r²SCAN+rVV10 single points on the same structures for 1099 steps of smaller fragments without spin. Its barriers differed from our DFT code's by a mean 0.004 eV (0.6% of their mean size), and by at most 0.03."], "outcome": "The top is a saddle that was converged on DFT's forces, with a negative curvature along its mode. DFT relaxations from its two sides gave the structures before and after it. Those could stop at 0.05 eV/Å, so either may be a shelf and no true minimum.", "top_above_the_reactants_eV": {"rev-vdW-DF2": 0.13, "r²SCAN+rVV10": 0.21, "optB88-vdW": 0.17, "RPBE": 0.26, "range": "0.13 eV, 68% of their mean size (0.08 eV without RPBE)"}, "reaction_energy_eV": {"rev-vdW-DF2": -1.04, "r²SCAN+rVV10": -1.1, "optB88-vdW": -0.94, "RPBE": -0.96, "range": "0.16 eV, 16% of their mean size (0.16 eV without RPBE)", "signs": "agree"}, "rates": {"about": "By transition-state theory, at kT/h over the highest in free energy of the top and the two sides, with no tunnelling, diffusion or count of equivalent paths. Where two fragments meet, a constant is per site, and is to be multiplied by both coverages. The adsorbate's atoms vibrate harmonically on a rigid slab, with imaginary modes and those under 50 cm⁻¹ raised to that, which understates the entropy of what is loosely bound.", "°C": [200, 300, 400], "forward": {"rev-vdW-DF2_zero_point_change_to_the_top_eV": -0.01, "rev-vdW-DF2_prefactor_over_the_top_at_300_°C_per_s": "2.7e+12", "log10_rate_constant_per_s": {"rev-vdW-DF2": [11.2, 11.4, 11.6], "r²SCAN+rVV10": [10.3, 10.7, 11.0], "optB88-vdW": [10.7, 11.1, 11.3], "RPBE": [9.8, 10.3, 10.6], "range": [1.4, 1.1, 1.0], "range_without_RPBE": [0.9, 0.7, 0.6]}}, "backward": {"rev-vdW-DF2_zero_point_change_to_the_top_eV": -0.01, "rev-vdW-DF2_prefactor_over_the_top_at_300_°C_per_s": "3.4e+12", "log10_rate_constant_per_s": {"rev-vdW-DF2": [0.2, 2.3, 3.9], "r²SCAN+rVV10": [-1.4, 1.1, 2.8], "optB88-vdW": [0.8, 2.8, 4.3], "RPBE": [-0.4, 1.8, 3.4], "range": [2.2, 1.7, 1.5], "range_without_RPBE": [2.2, 1.7, 1.5]}}}, "in_rev-vdW-DF2": {"apart": {"SiClI*": "Si to 2 Si and 1 Zr", "I*": "I to 1 Si and 1 Zr", "SiCl*": "Si to 3 Si and 2 Zr"}, "along_the_path": {"before": {"eV_against_the_top_on_the_structures_mesh": -0.11, "parting_Si2–I3_Å": 2.6, "bonded": "Si to 2 Si and 1 Zr; I to 1 Zr"}, "top": {"eV_against_the_top_on_the_structures_mesh": 0.0, "parting_Si2–I3_Å": 3.01, "bonded": "Si to 2 Si and 2 Zr; I to 1 Si and 1 Zr"}, "after": {"eV_against_the_top_on_the_structures_mesh": -0.89, "parting_Si2–I3_Å": 4.51, "bonded": "Si to 2 Si and 2 Zr; I to 1 Si and 1 Zr"}}, "at_the_top": {"bonds_to_the_slab_Å": {"Si2–Si(s)": [2.32, 2.37], "Si2–Zr(s)": [2.76, 3.31], "I3–Si(s)": [2.85], "I3–Zr(s)": [3.16]}, "own_bonds_Å": {"Cl1–Si2": 2.08, "Si2–I3": 3.01}, "bader_charge_e": -0.55, "bader_charges_e": {"Cl1": -0.72, "Si2": 0.52, "I3": -0.34}, "work_function_eV": {"clean": 4.95, "with_it": 5.0}, "d_band_centre_of_the_bonded_atoms_when_clean_eV": 1.29, "largest_move_of_a_slab_atom_Å": 0.13, "wavenumbers_cm-1": "54i 44 60 73 80 110 162 289 515", "structure_Å": "Cl1 0.00 0.00 3.00; Si2 0.45 0.44 1.01; I3 1.56 3.14 1.74; Zr(s) 2.09 2.23 -1.23; Zr(s) -0.01 -0.92 -1.35; Si(s) -0.74 1.77 -0.47; Si(s) 2.49 -0.35 0.11; Si(s) 1.47 4.96 -0.45"}}, "run_times": ["a search for a fragment's poses with the learned potential PET-MAD (57 atoms): 218 s on 16 vCPUs (AMD EPYC).", "a search for a step's saddles with the learned potential PET-MAD (57 atoms): 707 s on 16 vCPUs (Intel Xeon).", "rev-vdW-DF2 search for a saddle and its ends in our DFT code, with the learned potential PET-MAD choosing the steps, 3 runs (57 atoms): 156 to 442 s each on 16 vCPUs (AMD EPYC, Intel Xeon).", "rev-vdW-DF2 relaxation of a slab in our DFT code (54 atoms): 18 s on 16 vCPUs (AMD EPYC).", "rev-vdW-DF2 single point on a slab in our DFT code, with a search for lower electronic states, 3 runs (54 to 57 atoms): 11 to 107 s each on 16 vCPUs (AMD EPYC).", "r²SCAN+rVV10 single point on a slab in our DFT code, with a search for lower electronic states, 2 runs (54 to 57 atoms): 105 to 128 s each on 16 vCPUs (Intel Xeon).", "optB88-vdW single point on a slab in our DFT code, with a search for lower electronic states, 2 runs (54 to 57 atoms): 20 to 50 s each on 16 vCPUs (AMD EPYC, Intel Xeon).", "RPBE single point on a slab in our DFT code, with a search for lower electronic states, 2 runs (54 to 57 atoms): 16 to 38 s each on 16 vCPUs (AMD EPYC).", "searches for saddles and their ends with a learned potential, and not DFT (57 atoms): 15 s on one shared H100.", "rev-vdW-DF2 force constants of an adsorbate by finite differences in our DFT code (57 atoms): 304 s on 16 vCPUs (Intel Xeon)."]}